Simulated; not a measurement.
{"material": "amorphous B₀.₅Si₀.₅O₀.₇N₀.₇ on GaN", "family": "amorphous insulators on GaN and silicon carbide", "design": {"channel": "GaN", "host": "Si", "guest": "B", "share": 0.5, "nitrogen": 0.5}, "what": "one cell of amorphous B₀.₅Si₀.₅O₀.₇N₀.₇", "formula": "B28N40O38Si28", "method": "Quenched from the melt with the learned potential PET-MAD, which also gave the vibrations, and relaxed with its cell in r²SCAN (our DFT code). The gap with vibrations is from one snapshot, so its difference from the gap at rest is noisy. A gap is at Γ. It passes over one filled level for every 20 anions, and up to as many empty ones that are spread over fewer than ten atoms. The optical permittivity is from r²SCAN in VASP.", "check_against_measurements": {"summary": "Barriers for holes were compared with 18 photoemission values from three groups, mostly of simple oxides on GaN. A change of insulator within one group's values was 0.63 eV off, against 1.03 eV for predicting no change, but among the metal oxides alone it was hardly better than predicting no change. Barriers for electrons failed the same check (1.6 eV off, no better than no change), and oxynitrides, the interface's own dipole and the other properties are unchecked.", "properties": {"barrier for holes": {"bar": "missed, with an error in a change of 0.63 eV, where 0.5 was allowed and predicting no change gives 1.03", "least_change_taken_as_resolved": "0.65 eV"}}, "failed": {"barrier for electrons": "an error in a change of 1.63 eV, against a bar of 0.50 and 1.60 for predicting no change"}}, "known_limit": "Against 12 measured cases on GaN and SiC, ten of this method's conduction edges were within about 0.8 eV, as often high as low. MgO's was about 3 eV too low, and that of an oxide of Al and Ti 1.5 eV too high. So a change in the barrier for electrons between insulators was no better than predicting none.", "caveats": ["By our own rule, a cell is partly crystallised if its cations' strongest Bragg peak is over half a perfect crystal's. Glassy ones have 0.15 to 0.4 of it, and some lie between.", "The hybrid's gaps of these glasses can miss those of real films by about 2 eV either way. Silica's is 9.9 eV against a measured 8.9 (Afanas'ev and Stesmans, 2000), and MgO's barriers on GaN are 2.3 eV for holes and 0.1 for electrons, against a measured 1.2 and 2.8 (Supardan and colleagues, 2019)."], "quench_ps": 14.1, "partly_crystallised": false, "density_g_cm3": 2.033, "optical_permittivity_zz": 2.663, "gap_ev": {"r2scan": 4.55, "hse06": 5.462, "dielectric_dependent_pbe0": 7.393, "dielectric_dependent_pbe0_with_vibrations": 6.652}, "cations": {"B": {"anions_around": 2.821, "median_bond_angstrom": 1.401}, "Si": {"anions_around": 3.964, "median_bond_angstrom": 1.698}}, "largest_force_left_ev_angstrom": 0.031, "structure_from_learned_potential": {"lattice_angstrom": [[12.238, 0.0, 0.0], [0.0, 12.238, 0.0], [0.0, 0.0, 12.238]], "sites_fractional": [["Si", 0.7949, 0.0872, 0.9521], ["N", 0.9565, 0.0427, 0.5932], ["O", 0.4296, 0.5127, 0.3677], ["Si", 0.6009, 0.0354, 0.7579], ["B", 0.3928, 0.2362, 0.5437], ["O", 0.4695, 0.7528, 0.2627], ["O", 0.2452, 0.4537, 0.3793], ["N", 0.0531, 0.9607, 0.0814], ["O", 0.7216, 0.8128, 0.9432], ["N", 0.5331, 0.6247, 0.5004], ["Si", 0.299, 0.9098, 0.073], ["N", 0.1477, 0.4683, 0.6574], ["Si", 0.6142, 0.3585, 0.0622], ["B", 0.6973, 0.4798, 0.336], ["B", 0.3552, 0.8748, 0.4646], ["N", 0.4957, 0.3985, 0.9945], ["Si", 0.7062, 0.8925, 0.0504], ["Si", 0.5766, 0.1207, 0.9994], ["Si", 0.5551, 0.7602, 0.5307], ["N", 0.8959, 0.0572, 0.2776], ["Si", 0.7915, 0.8742, 0.8464], ["Si", 0.2057, 0.955, 0.3685], ["O", 0.2236, 0.0854, 0.3555], ["N", 0.292, 0.9541, 0.7324], ["Si", 0.1208, 0.5874, 0.7364], ["B", 0.3381, 0.4863, 0.428], ["N", 0.7149, 0.4652, 0.0726], ["B", 0.8759, 0.2911, 0.5899], ["Si", 0.3154, 0.5162, 0.8711], ["N", 0.5926, 0.4832, 0.6502], ["B", 0.5046, 0.1931, 0.4402], ["N", 0.9108, 0.8388, 0.5878], ["N", 0.2923, 0.4445, 0.983], ["N", 0.3591, 0.1787, 0.2465], ["N", 0.8311, 0.6422, 0.1012], ["B", 0.2026, 0.2151, 0.5996], ["N", 0.4476, 0.5689, 0.8876], ["Si", 0.4955, 0.1995, 0.2186], ["O", 0.3405, 0.442, 0.7577], ["N", 0.3173, 0.2781, 0.0528], ["N", 0.299, 0.2839, 0.6018], ["Si", 0.0929, 0.8524, 0.1719], ["O", 0.9364, 0.4465, 0.1313], ["O", 0.62, 0.8243, 0.1242], ["N", 0.7995, 0.765, 0.3128], ["N", 0.5133, 0.2452, 0.5507], ["O", 0.1194, 0.3552, 0.0659], ["N", 0.557, 0.1207, 0.8581], ["Si", 0.2236, 0.9188, 0.8544], ["B", 0.4992, 0.6389, 0.9647], ["Si", 0.8563, 0.7722, 0.1929], ["N", 0.8639, 0.7656, 0.7855], ["N", 0.9196, 0.3873, 0.6137], ["Si", 0.0348, 0.3626, 0.1656], ["B", 0.5182, 0.4717, 0.9048], ["B", 0.3797, 0.3679, 0.0087], ["O", 0.6209, 0.1158, 0.6536], ["B", 0.6089, 0.4141, 0.737], ["B", 0.1422, 0.0165, 0.0251], ["Si", 0.4965, 0.7839, 0.1312], ["N", 0.9917, 0.7476, 0.1572], ["O", 0.9801, 0.6845, 0.9623], ["N", 0.5707, 0.1834, 0.3436], ["Si", 0.6542, 0.227, 0.848], ["O", 0.7762, 0.2369, 0.2357], ["N", 0.623, 0.2967, 0.729], ["O", 0.8061, 0.579, 0.8904], ["B", 0.5631, 0.557, 0.5849], ["B", 0.1189, 0.804, 0.7084], ["O", 0.3198, 0.8895, 0.9414], ["O", 0.9834, 0.2467, 0.1974], ["O", 0.2067, 0.8193, 0.1063], ["B", 0.5227, 0.5632, 0.3981], ["B", 0.5869, 0.2234, 0.6412], ["O", 0.6118, 0.4516, 0.8457], ["B", 0.6085, 0.8602, 0.709], ["B", 0.4054, 0.8456, 0.2603], ["N", 0.8296, 0.8863, 0.1166], ["N", 0.5068, 0.936, 0.7204], ["O", 0.6331, 0.812, 0.4311], ["O", 0.6161, 0.5552, 0.3365], ["O", 0.6847, 0.3771, 0.3799], ["O", 0.9957, 0.5769, 0.7813], ["Si", 0.7306, 0.5853, 0.9985], ["Si", 0.9198, 0.9744, 0.0482], ["N", 0.3866, 0.1709, 0.4445], ["Si", 0.6653, 0.2771, 0.2937], ["N", 0.2568, 0.9235, 0.4998], ["B", 0.4008, 0.9423, 0.725], ["B", 0.718, 0.7882, 0.3741], ["N", 0.4779, 0.1255, 0.0953], ["Si", 0.2878, 0.4209, 0.6397], ["Si", 0.8225, 0.5037, 0.157], ["O", 0.7989, 0.0411, 0.4639], ["O", 0.2047, 0.1063, 0.6052], ["B", 0.2045, 0.4309, 0.2743], ["N", 0.6535, 0.2462, 0.9879], ["O", 0.4471, 0.7072, 0.0369], ["B", 0.9474, 0.686, 0.0671], ["B", 0.9828, 0.9317, 0.6045], ["O", 0.0936, 0.4109, 0.2752], ["B", 0.8834, 0.7928, 0.6771], ["Si", 0.052, 0.3804, 0.6192], ["B", 0.2334, 0.377, 0.074], ["O", 0.4378, 0.8258, 0.515], ["N", 0.8691, 0.9712, 0.9123], ["N", 0.8774, 0.1112, 0.0612], ["O", 0.3512, 0.8909, 0.3471], ["B", 0.8469, 0.0448, 0.3695], ["O", 0.1005, 0.2633, 0.5912], ["O", 0.7739, 0.162, 0.8423], ["Si", 0.3345, 0.1527, 0.1073], ["N", 0.6927, 0.9291, 0.7636], ["O", 0.7936, 0.5033, 0.2846], ["O", 0.214, 0.5925, 0.8293], ["O", 0.6114, 0.6338, 0.9789], ["N", 0.6129, 0.767, 0.6501], ["Si", 0.2059, 0.9761, 0.618], ["N", 0.1198, 0.8854, 0.2998], ["O", 0.1531, 0.8133, 0.8163], ["N", 0.6761, 0.0241, 0.0144], ["B", 0.319, 0.1465, 0.3499], ["O", 0.1476, 0.0134, 0.9105], ["O", 0.3427, 0.4906, 0.5411], ["B", 0.8684, 0.0875, 0.5471], ["O", 0.119, 0.7001, 0.665], ["Si", 0.911, 0.65, 0.8522], ["N", 0.5772, 0.3127, 0.1894], ["N", 0.0936, 0.9042, 0.6504], ["Si", 0.8816, 0.163, 0.1923], ["O", 0.2642, 0.4256, 0.1836], ["N", 0.2472, 0.0423, 0.0819], ["N", 0.4093, 0.8913, 0.1521], ["O", 0.8321, 0.2012, 0.5645]]}, "structure_after_r2scan": {"lattice_angstrom": [[12.255, -0.222, -0.106], [-0.222, 12.245, -0.182], [-0.106, -0.182, 12.297]], "sites_fractional": [["Si", 0.7982, 0.0915, 0.955], ["N", 0.9562, 0.0297, 0.5973], ["O", 0.4358, 0.4915, 0.3737], ["Si", 0.6002, 0.0354, 0.7567], ["B", 0.394, 0.2385, 0.5442], ["O", 0.4682, 0.7553, 0.2551], ["O", 0.2443, 0.4593, 0.3776], ["N", 0.0537, 0.9628, 0.0808], ["O", 0.7147, 0.8201, 0.9419], ["N", 0.5377, 0.614, 0.5027], ["Si", 0.2969, 0.9114, 0.0717], ["N", 0.1444, 0.4637, 0.6588], ["Si", 0.6106, 0.3622, 0.0649], ["B", 0.7058, 0.4807, 0.3353], ["B", 0.358, 0.8678, 0.4616], ["N", 0.4916, 0.4013, 0.0001], ["Si", 0.7052, 0.9008, 0.0503], ["Si", 0.5772, 0.124, 0.0001], ["Si", 0.5548, 0.7521, 0.5281], ["N", 0.916, 0.0681, 0.2772], ["Si", 0.7876, 0.8763, 0.8462], ["Si", 0.2131, 0.9529, 0.3681], ["O", 0.2295, 0.0823, 0.351], ["N", 0.2919, 0.9546, 0.7342], ["Si", 0.119, 0.5848, 0.7365], ["B", 0.3398, 0.4797, 0.4306], ["N", 0.7118, 0.4701, 0.0708], ["B", 0.8715, 0.271, 0.6014], ["Si", 0.3117, 0.5148, 0.8733], ["N", 0.5896, 0.4818, 0.6588], ["B", 0.5058, 0.1991, 0.4418], ["N", 0.9083, 0.8266, 0.5895], ["N", 0.2889, 0.4438, 0.9834], ["N", 0.3607, 0.1834, 0.2444], ["N", 0.8276, 0.6486, 0.0973], ["B", 0.203, 0.2097, 0.6005], ["N", 0.446, 0.5662, 0.8902], ["Si", 0.4968, 0.2043, 0.22], ["O", 0.3354, 0.4405, 0.7597], ["N", 0.3124, 0.2778, 0.0502], ["N", 0.2983, 0.282, 0.6008], ["Si", 0.0923, 0.8574, 0.1718], ["O", 0.9343, 0.4588, 0.1215], ["O", 0.6181, 0.8372, 0.1253], ["N", 0.7977, 0.7714, 0.3086], ["N", 0.5155, 0.2467, 0.5551], ["O", 0.1146, 0.3578, 0.0645], ["N", 0.5585, 0.1191, 0.8583], ["Si", 0.2221, 0.918, 0.8529], ["B", 0.4996, 0.6417, 0.9636], ["Si", 0.8535, 0.7796, 0.1898], ["N", 0.8587, 0.7663, 0.7881], ["N", 0.9171, 0.3677, 0.6283], ["Si", 0.031, 0.3793, 0.1609], ["B", 0.514, 0.4709, 0.9096], ["B", 0.3758, 0.3691, 0.01], ["O", 0.6189, 0.1158, 0.655], ["B", 0.6081, 0.4145, 0.7437], ["B", 0.1424, 0.0159, 0.0232], ["Si", 0.4952, 0.7919, 0.1275], ["N", 0.9878, 0.755, 0.1561], ["O", 0.9774, 0.6887, 0.9618], ["N", 0.5706, 0.1897, 0.3457], ["Si", 0.656, 0.229, 0.8518], ["O", 0.7733, 0.2263, 0.2377], ["N", 0.6267, 0.2977, 0.7341], ["O", 0.8019, 0.5799, 0.8877], ["B", 0.564, 0.5528, 0.5912], ["B", 0.1204, 0.7971, 0.7009], ["O", 0.3173, 0.8891, 0.9404], ["O", 0.9767, 0.2684, 0.204], ["O", 0.2027, 0.822, 0.1051], ["B", 0.5288, 0.5485, 0.4019], ["B", 0.5883, 0.2236, 0.6453], ["O", 0.6076, 0.4512, 0.8534], ["B", 0.6071, 0.8594, 0.7064], ["B", 0.4035, 0.8453, 0.2563], ["N", 0.8289, 0.8928, 0.1162], ["N", 0.5047, 0.933, 0.7165], ["O", 0.6329, 0.8033, 0.4303], ["O", 0.6198, 0.5469, 0.3383], ["O", 0.702, 0.3791, 0.3806], ["O", 0.9928, 0.5817, 0.7794], ["Si", 0.7275, 0.5865, 0.9953], ["Si", 0.9211, 0.9795, 0.0497], ["N", 0.3873, 0.1778, 0.4419], ["Si", 0.6702, 0.278, 0.2957], ["N", 0.2658, 0.9224, 0.4989], ["B", 0.3996, 0.9402, 0.7264], ["B", 0.7173, 0.787, 0.3718], ["N", 0.4776, 0.1308, 0.094], ["Si", 0.2844, 0.419, 0.6402], ["Si", 0.8217, 0.5123, 0.153], ["O", 0.811, 0.0263, 0.4519], ["O", 0.2065, 0.1005, 0.6017], ["B", 0.2045, 0.4415, 0.2708], ["N", 0.6503, 0.2521, 0.9898], ["O", 0.448, 0.7161, 0.0282], ["B", 0.944, 0.6921, 0.0652], ["B", 0.9843, 0.9204, 0.603], ["O", 0.0923, 0.44, 0.2653], ["B", 0.8795, 0.7881, 0.6802], ["Si", 0.0491, 0.3676, 0.6282], ["B", 0.2303, 0.3771, 0.0729], ["O", 0.4369, 0.8115, 0.506], ["N", 0.8673, 0.9756, 0.9144], ["N", 0.8833, 0.1167, 0.0646], ["O", 0.3509, 0.8866, 0.3448], ["B", 0.863, 0.0427, 0.3627], ["O", 0.1002, 0.2531, 0.6004], ["O", 0.776, 0.1683, 0.85], ["Si", 0.3347, 0.1561, 0.1053], ["N", 0.6914, 0.9312, 0.7624], ["O", 0.7979, 0.5106, 0.2803], ["O", 0.2117, 0.5906, 0.8322], ["O", 0.6109, 0.638, 0.9831], ["N", 0.6101, 0.765, 0.6486], ["Si", 0.2092, 0.9714, 0.6158], ["N", 0.1197, 0.8844, 0.3012], ["O", 0.1499, 0.8115, 0.8103], ["N", 0.6776, 0.0317, 0.0166], ["B", 0.3217, 0.15, 0.3463], ["O", 0.1459, 0.0093, 0.9092], ["O", 0.3413, 0.4871, 0.5435], ["B", 0.871, 0.0708, 0.5462], ["O", 0.1238, 0.6917, 0.6601], ["Si", 0.9081, 0.6522, 0.8509], ["N", 0.5826, 0.3162, 0.1926], ["N", 0.0974, 0.8941, 0.6408], ["Si", 0.8862, 0.1698, 0.1959], ["O", 0.2655, 0.4235, 0.1837], ["N", 0.2481, 0.0426, 0.0801], ["N", 0.4068, 0.8944, 0.1516], ["O", 0.8276, 0.1801, 0.5698]]}, "run_times": ["r²SCAN and HSE06 on the channel's crystal in our DFT code (4 atoms): 11 s on 16 vCPUs (Intel Xeon).", "melt, quench and vibrations of the glass with PET-MAD, 6 runs (134 atoms): 2,692 to 3,942 s each on 4 vCPUs (AMD EPYC).", "r²SCAN relaxation of the glass in our DFT code, 6 runs (134 atoms): 124 to 502 s each on 16 vCPUs (AMD EPYC, Intel Xeon).", "levels of the glass in our DFT code, once with HSE06 and twice with dielectric-dependent PBE0, 6 runs (134 atoms): 276 to 557 s each on 16 vCPUs (AMD EPYC, Intel Xeon).", "melt and quench of the insulator on the channel with PET-MAD, 10 runs (319 atoms): 770 to 2,719 s each on 16 vCPUs (AMD EPYC, Intel Xeon).", "r²SCAN relaxation of the stack in our DFT code, 10 runs (409 atoms): 427 to 879 s each on 16 vCPUs (Intel Xeon)."]}